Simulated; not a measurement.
{"formula": "Sr4CoMn2O9", "space_group": "P1", "property": "dielectric response", "method": {"name": "r²SCAN+U (U = 2.3 eV on Co and 1.7 eV on Mn) finite displacements for the vibrations and the Born charges, by forces and Berry phases, and HSE06 perturbation theory for the electronic permittivity, at 0 K, in its magnetic order", "program": "dft", "known_error": "In our tests of this method on magnetic insulators in which HSE06 gave a value, most of them with a U, the electronic permittivity was typically 5% from the measured one (12 crystals, whose mean errors reached 10%), and the static one typically 7% (15, many measured at room temperature, whose mean errors reached 21%)."}, "notes": ["Perturbation theory here doesn't take r²SCAN with spin, so the electronic permittivity is HSE06's, on the same structure.", "The indices and the reflectance, at normal incidence, hold well below the gap and above the vibrations, and the polarisability is by Clausius and Mossotti's relation. A single permittivity is a mean over directions, and the single index and the reflectance follow from the mean electronic permittivity. The principal indices are listed lowest first, and the birefringence is their spread.", "Tensors have x along a and y in the plane of a and b, and a Born tensor is that of the atom at its site's listed position, with a row for each direction of the field. An element's sites are numbered in the structure's order.", "The listed frequencies are harmonic, at Γ and transverse, with each degenerate set given once. Stability away from Γ wasn't calculated.", "The static permittivity is for a cell that keeps its shape, so it leaves out any part from a piezoelectric strain.", "The remaining notes are on the crystal's structure and ground state.", "In our tests on oxides, the gap in r²SCAN with a U missed measured ones by 0.5 eV on average, and was about as often too wide as too narrow.", "r²SCAN+U can choose the wrong magnetic order, or give one to a crystal that really has none.", "With a U, an order of the d orbitals can distort a crystal far more than it really does."], "caution": "The crystal's structure or ground state is in some doubt; see the notes after the results.", "values": {"static_permittivity": 17.7, "electronic_permittivity": 4.23, "ionic_permittivity": 13.4, "refractive_index": 2.06, "principal_refractive_indices": [1.981, 1.988, 2.191], "birefringence": 0.209, "reflectance_below_the_gap": 0.119, "electronic_polarisability_Å3_per_formula_unit": 25.6, "static_permittivity_tensor": [[15.4, 0, 0.1], [0, 18.3, 0.2], [0.1, 0.2, 19.3]], "electronic_permittivity_tensor": [[4.8, 0, 0], [0, 3.93, 0], [0, 0, 3.95]], "born_charges_e": [{"site": "Sr1", "mean": 2.72, "tensor": [[2.44, -0.18, -0.17], [-0.18, 2.9, 0.08], [-0.14, 0.02, 2.82]]}, {"site": "Sr2", "mean": 2.69, "tensor": [[2.42, -0.07, 0.24], [-0.09, 2.73, 0.09], [0.19, -0.01, 2.93]]}, {"site": "Sr3", "mean": 2.61, "tensor": [[2.11, -0.35, 0.19], [-0.33, 2.88, -0.05], [0.2, 0.01, 2.83]]}, {"site": "Sr4", "mean": 2.64, "tensor": [[2.11, 0.35, 0.2], [0.32, 2.92, 0.02], [0.17, 0.02, 2.89]]}, {"site": "Sr5", "mean": 2.61, "tensor": [[2.12, 0, -0.4], [0.02, 2.83, 0.04], [-0.39, -0.02, 2.9]]}, {"site": "Sr6", "mean": 2.69, "tensor": [[2.42, 0.18, -0.17], [0.18, 2.89, -0.04], [-0.15, -0.06, 2.75]]}, {"site": "Sr7", "mean": 2.73, "tensor": [[2.43, 0.07, 0.24], [0.08, 2.81, -0.07], [0.18, -0.02, 2.96]]}, {"site": "Sr8", "mean": 2.69, "tensor": [[2.44, -0.25, -0.07], [-0.25, 2.83, 0.01], [-0.05, 0.14, 2.81]]}, {"site": "Sr9", "mean": 2.72, "tensor": [[2.47, 0, 0.45], [-0.02, 2.72, 0.05], [0.39, -0.03, 2.97]]}, {"site": "Sr10", "mean": 2.78, "tensor": [[2.51, -0.39, -0.22], [-0.32, 2.95, 0.09], [-0.17, 0.07, 2.88]]}, {"site": "Sr11", "mean": 2.73, "tensor": [[2.5, 0.39, -0.21], [0.33, 2.9, -0.13], [-0.21, -0.03, 2.8]]}, {"site": "Sr12", "mean": 2.7, "tensor": [[2.43, 0.25, -0.07], [0.25, 2.82, -0.07], [-0.05, -0.07, 2.84]]}, {"site": "Co1", "mean": 1.98, "tensor": [[3.11, 0, 0], [0.01, 1.67, 0.04], [0, -0.03, 1.15]]}, {"site": "Co2", "mean": 2.05, "tensor": [[3.24, 0, 0.04], [0.03, 1.24, 0.04], [0.05, 0.06, 1.67]]}, {"site": "Co3", "mean": 1.97, "tensor": [[3.11, 0, 0], [0, 1.18, 0.06], [0.02, 0.11, 1.61]]}, {"site": "Mn1", "mean": 3.51, "tensor": [[5.12, -0.03, 0], [0, 2.76, -0.04], [0.01, 0.06, 2.65]]}, {"site": "Mn2", "mean": 3.47, "tensor": [[5.01, 0, 0.03], [0, 2.62, 0.04], [-0.01, -0.01, 2.78]]}, {"site": "Mn3", "mean": 3.47, "tensor": [[5.01, 0.03, -0.01], [-0.01, 2.77, -0.05], [0, 0, 2.64]]}, {"site": "Mn4", "mean": 3.49, "tensor": [[5.19, 0.02, 0], [-0.01, 2.72, 0], [0.01, -0.1, 2.54]]}, {"site": "Mn5", "mean": 3.53, "tensor": [[5.25, -0.03, 0.01], [0.01, 2.76, -0.12], [0, 0.06, 2.59]]}, {"site": "Mn6", "mean": 3.53, "tensor": [[5.25, 0, -0.02], [0, 2.57, 0.12], [0.01, -0.06, 2.78]]}, {"site": "O1", "mean": -2.25, "tensor": [[-2.75, -0.08, 0.05], [-0.04, -2.62, -0.13], [0.02, -0.02, -1.37]]}, {"site": "O2", "mean": -2.26, "tensor": [[-2.74, 0, -0.1], [0.01, -1.71, 0.5], [-0.04, 0.66, -2.32]]}, {"site": "O3", "mean": -2.25, "tensor": [[-2.75, 0.08, 0.04], [0.03, -1.6, -0.61], [0.02, -0.49, -2.4]]}, {"site": "O4", "mean": -2.17, "tensor": [[-2.41, -0.7, -0.01], [-0.58, -2.66, 0.09], [0.01, 0.12, -1.45]]}, {"site": "O5", "mean": -2.13, "tensor": [[-2.35, 0.36, 0.63], [0.3, -1.78, -0.64], [0.47, -0.59, -2.25]]}, {"site": "O6", "mean": -2.14, "tensor": [[-2.35, 0.37, -0.63], [0.31, -1.59, 0.52], [-0.48, 0.45, -2.48]]}, {"site": "O7", "mean": -2.17, "tensor": [[-2.67, 0.09, -0.05], [0.01, -1.61, -0.58], [0.01, -0.56, -2.23]]}, {"site": "O8", "mean": -2.16, "tensor": [[-2.67, -0.1, -0.04], [-0.01, -1.6, 0.59], [-0.02, 0.57, -2.22]]}, {"site": "O9", "mean": -2.16, "tensor": [[-2.67, 0.01, 0.1], [-0.01, -2.57, 0.01], [-0.01, 0, -1.25]]}, {"site": "O10", "mean": -2.14, "tensor": [[-2.34, -0.36, 0.64], [-0.27, -1.86, 0.57], [0.53, 0.64, -2.23]]}, {"site": "O11", "mean": -2.13, "tensor": [[-2.36, 0.73, -0.01], [0.53, -2.68, -0.1], [0.01, -0.14, -1.34]]}, {"site": "O12", "mean": -2.17, "tensor": [[-2.41, -0.36, -0.61], [-0.26, -1.67, -0.48], [-0.51, -0.52, -2.44]]}, {"site": "O13", "mean": -2.25, "tensor": [[-2.74, -0.08, 0.05], [-0.04, -1.64, 0.62], [0.03, 0.47, -2.36]]}, {"site": "O14", "mean": -2.25, "tensor": [[-2.74, 0, -0.09], [0, -1.76, -0.55], [-0.05, -0.64, -2.26]]}, {"site": "O15", "mean": -2.25, "tensor": [[-2.75, 0.08, 0.05], [0.04, -2.67, 0.14], [0.01, -0.01, -1.34]]}, {"site": "O16", "mean": -2.2, "tensor": [[-2.47, 0.39, -0.6], [0.31, -1.75, 0.49], [-0.44, 0.45, -2.38]]}, {"site": "O17", "mean": -2.25, "tensor": [[-2.53, -0.68, -0.05], [-0.52, -2.63, -0.04], [0.02, 0.06, -1.59]]}, {"site": "O18", "mean": -2.18, "tensor": [[-2.49, 0.31, 0.63], [0.23, -1.75, -0.55], [0.4, -0.43, -2.29]]}, {"site": "O19", "mean": -2.23, "tensor": [[-2.54, 0.32, 0.61], [0.19, -1.81, -0.47], [0.46, -0.4, -2.34]]}, {"site": "O20", "mean": -2.16, "tensor": [[-2.49, -0.72, -0.02], [-0.44, -2.52, -0.08], [-0.04, -0.01, -1.45]]}, {"site": "O21", "mean": -2.18, "tensor": [[-2.48, 0.39, -0.61], [0.24, -1.83, 0.34], [-0.44, 0.57, -2.25]]}, {"site": "O22", "mean": -2.16, "tensor": [[-2.49, -0.38, -0.61], [-0.28, -1.75, -0.44], [-0.37, -0.5, -2.25]]}, {"site": "O23", "mean": -2.18, "tensor": [[-2.49, -0.34, 0.64], [-0.25, -1.71, 0.53], [0.41, 0.32, -2.35]]}, {"site": "O24", "mean": -2.22, "tensor": [[-2.54, 0.69, -0.03], [0.5, -2.55, 0.07], [-0.03, -0.01, -1.58]]}, {"site": "O25", "mean": -2.24, "tensor": [[-2.53, 0.75, -0.05], [0.54, -2.65, 0.01], [0, -0.03, -1.54]]}, {"site": "O26", "mean": -2.23, "tensor": [[-2.49, -0.34, 0.7], [-0.26, -1.77, 0.6], [0.43, 0.47, -2.41]]}, {"site": "O27", "mean": -2.21, "tensor": [[-2.47, -0.43, -0.65], [-0.31, -1.73, -0.49], [-0.44, -0.53, -2.42]]}], "infrared_active_frequencies_cm-1": [52, 68, 76, 77, 84, 87, 92, 94, 96, 97, 100, 104, 105, 112, 114, 115, 116, 119, 122, 125, 127, 129, 130, 131, 133, 135, 137, 139, 143, 145, 147, 149, 149, 151, 155, 157, 160, 162, 164, 166, 167, 167, 171, 174, 176, 177, 178, 184, 185, 187, 191, 199, 203, 204, 205, 213, 215, 215, 224, 236, 243, 244, 261, 265, 271, 278, 282, 282, 289, 291, 295, 301, 306, 309, 312, 316, 316, 321, 348, 348, 354, 356, 357, 361, 363, 364, 365, 369, 373, 375, 376, 378, 380, 382, 389, 391, 435, 435, 440, 441, 442, 444, 446, 447, 464, 465, 470, 473, 478, 483, 498, 498, 499, 500, 519, 520, 522, 529, 540, 544, 553, 557, 558, 560, 563, 570, 575, 583, 604, 607, 628, 631, 633, 634, 637, 638, 663, 665, 691, 702, 711], "permittivity_that_each_adds": [1.2, 0.89, 1.02, 0.29, 0.08, 0.13, 0.0, 0.13, 0.16, 0.14, 0.01, 0.11, 0.12, 0.07, 0.02, 0.05, 0.17, 0.04, 0.02, 0.03, 0.05, 0.2, 0.02, 0.14, 0.15, 0.02, 0.22, 0.0, 0.1, 0.01, 0.02, 0.09, 0.05, 0.01, 0.01, 0.01, 0.06, 0.01, 0.0, 0.03, 0.03, 0.04, 0.0, 0.01, 0.04, 0.02, 0.09, 0.64, 0.46, 0.45, 1.0, 0.07, 0.22, 0.0, 0.36, 0.17, 0.01, 0.03, 0.0, 0.01, 0.0, 0.03, 0.02, 0.0, 0.0, 0.0, 0.0, 0.4, 0.64, 0.0, 0.0, 0.22, 0.01, 0.02, 0.01, 0.0, 0.0, 0.0, 0.03, 0.0, 0.01, 0.0, 0.0, 0.0, 0.0, 0.0, 0.0, 0.0, 0.0, 0.01, 0.0, 0.0, 0.27, 0.0, 0.5, 0.0, 0.02, 0.03, 0.0, 0.0, 0.0, 0.0, 0.0, 0.0, 0.0, 0.01, 0.0, 0.0, 0.0, 0.04, 0.01, 0.26, 0.09, 0.08, 0.23, 0.11, 0.13, 0.0, 0.04, 0.04, 0.0, 0.07, 0.03, 0.04, 0.0, 0.01, 0.0, 0.01, 0.19, 0.19, 0.0, 0.03, 0.0, 0.0, 0.0, 0.0, 0.0, 0.0, 0.0, 0.0, 0.01], "other_optical_frequencies_cm-1": [], "highest_polar_longitudinal_frequency_cm-1": 725}, "structure": {"cell": {"a": 7.796, "b": 9.582, "c": 9.584, "alpha": 60.03, "beta": 89.94, "gamma": 89.97}, "sites": [["Sr", "1a", 0, 0, 0], ["Sr", "1a", 0.0004, 0.2844, 0.3549], ["Sr", "1a", 0.2467, 0.974, 0.3633], ["Sr", "1a", 0.249, 0.6487, 0.0162], ["Sr", "1a", 0.2498, 0.3028, 0.6912], ["Sr", "1a", 0.4962, 0.3105, 0.3807], ["Sr", "1a", 0.4962, 0.9505, 0.025], ["Sr", "1a", 0.4976, 0.6658, 0.6656], ["Sr", "1a", 0.7473, 0.3346, 0.691], ["Sr", "1a", 0.7482, 0.618, 0.0471], ["Sr", "1a", 0.7499, 0.974, 0.3326], ["Sr", "1a", 0.9992, 0.6418, 0.7141], ["Co", "1a", 0.5089, 0.3069, 0.0285], ["Co", "1a", 0.746, 0.9807, 0.6897], ["Co", "1a", 0.9878, 0.637, 0.3573], ["Mn", "1a", 0.0851, 0.9755, 0.6894], ["Mn", "1a", 0.1736, 0.3095, 0.0222], ["Mn", "1a", 0.323, 0.6429, 0.3564], ["Mn", "1a", 0.4114, 0.9748, 0.6903], ["Mn", "1a", 0.6531, 0.6427, 0.3564], ["Mn", "1a", 0.8435, 0.3089, 0.0227], ["O", "1a", 0.0064, 0.4562, 0.0392], ["O", "1a", 0.0066, 0.1459, 0.17], ["O", "1a", 0.0066, 0.3251, 0.8597], ["O", "1a", 0.1857, 0.4796, 0.371], ["O", "1a", 0.1861, 0.6582, 0.504], ["O", "1a", 0.1871, 0.7914, 0.1935], ["O", "1a", 0.2479, 0.9757, 0.8414], ["O", "1a", 0.249, 0.1273, 0.5382], ["O", "1a", 0.2487, 0.824, 0.6898], ["O", "1a", 0.3098, 0.472, 0.8739], ["O", "1a", 0.3105, 0.1615, 0.0072], ["O", "1a", 0.3108, 0.2952, 0.1854], ["O", "1a", 0.49, 0.4953, 0.5197], ["O", "1a", 0.4903, 0.6258, 0.2096], ["O", "1a", 0.4902, 0.8055, 0.3403], ["O", "1a", 0.548, 0.8111, 0.8464], ["O", "1a", 0.5497, 0.1315, 0.6984], ["O", "1a", 0.5508, 0.9821, 0.5276], ["O", "1a", 0.7047, 0.2932, 0.1903], ["O", "1a", 0.7057, 0.1579, 0.0067], ["O", "1a", 0.7056, 0.4753, 0.8719], ["O", "1a", 0.7909, 0.6586, 0.5073], ["O", "1a", 0.7914, 0.7935, 0.19], ["O", "1a", 0.7919, 0.4749, 0.3724], ["O", "1a", 0.9449, 0.1382, 0.6816], ["O", "1a", 0.946, 0.8205, 0.8515], ["O", "1a", 0.9489, 0.9676, 0.5335]], "relaxed_in": "r²SCAN+U (U = 2.3 eV on Co and 1.7 eV on Mn)", "starting_structure": "a calculated one from the Materials Project"}, "ground_state": {"method": "r²SCAN+U", "program": "dft", "energy_above_hull_meV_per_atom": 0, "magnetic_order": "ferrimagnetic", "kind_of_order_is_decided_in_this_method": false}, "notes_on_the_results": {"notes": ["Of the 13.4 that the ions add to the mean permittivity, 1.20 comes from the vibration at 52 cm⁻¹ (kinetic energy 60% Co and 32% Sr). The polar vibrations' mean frequency, weighted by what each adds and taken over inverse squares, is 107 cm⁻¹.", "The lowest optical vibration's kinetic energy is 60% Co and 32% Sr, and the highest one's 89% O and 10% Mn.", "A comparison in PBEsol, with a U of 3.32 eV on Co and 3.9 eV on Mn, on the crystal relaxed again, gave no result. One of its runs stopped before its end. That relaxation, and any run in PBEsol with phonons or Berry phases, count in this record's times, but not in its values.", "The remaining notes are on the crystal's structure and ground state.", "The crystal's structure is within 0.1 Å of space group C2.", "The crystal's relaxation began in space group P321 with 48 atoms in the primitive cell, and didn't keep that symmetry.", "The magnetic order is undecided, since the lowest states are too close to rank with confidence."]}, "run_times": {"this_property": ["r²SCAN+U finite-difference Γ-point phonons with their ground state (48 atoms, 36 k-points, spin-polarised): 6.6 h on 16 vCPUs (Intel Xeon).", "r²SCAN+U single point with Berry-phase polarisation, 289 runs (48 atoms, 36 k-points, spin-polarised): 57 s to 9.2 min each on 16 vCPUs, summing to 15 h.", "HSE06 single point (48 atoms, 8 k-points, spin-polarised): 76 min on 16 vCPUs (Intel Xeon).", "HSE06 DFPT permittivity and Born charges with their ground state (48 atoms, 8 k-points, spin-polarised): 3.3 h on 32 vCPUs (Intel Xeon).", "PBEsol+U single point, 2 runs (48 atoms, 3×3×3 k-mesh, spin-polarised): 2.2 to 2.5 min each on 16 vCPUs (Intel Xeon).", "PBEsol+U search for the lowest filling of the orbitals (48 atoms, 8 k-points, spin-polarised, light settings): 5.6 min on 16 vCPUs (Intel Xeon).", "PBEsol+U relaxation, 2 runs (48 atoms, spin-polarised): 2.2 min (64 k-points, 2 steps) and 5.3 min (3×3×3 k-mesh, 8 steps) on 16 vCPUs.", "PBEsol+U single point with band energies, 2 runs (48 atoms, 64 k-points, spin-polarised): 2.1 min (bands at 60 k-points) and 2.6 min (bands at 106 k-points) on 16 vCPUs (AMD EPYC).", "PBEsol+U DFPT Γ-point phonons, permittivity and Born charges with their ground state, unfinished (48 atoms, 36 k-points, spin-polarised): 4.9 h on 16 vCPUs (Intel Xeon).", "Together these used 561 vCPU-hours."]}}